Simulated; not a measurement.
{"formula": "KNiF3", "space_group": "Pm-3m", "property": "relaxed structure and ground state", "method": {"name": "vdW-DF2", "program": "VASP 6.6.1", "in_general": "The crystal is relaxed with density functional theory in VASP, a plane-wave PAW code, using vdW-DF2, a nonlocal van der Waals functional, with spin. DFT starts from a learned potential's guess (PET-MAD or PET-OMat) where that lies near the starting structure, and from the starting structure too where the guess goes far. A few collinear magnetic orders are tried wherever a moment survives, and the relaxation keeps the starting symmetry unless such an order lowers it. All this is at 0 K, for perfectly ordered crystals, without zero-point energy, spin–orbit coupling or a Hubbard U. VASP gives the energies, forces and stresses, and our own optimiser moves the atoms and the cell, with the stress corrected for the finite cutoff.", "caveats": ["This functional's exchange is a GGA's, which makes a magnetic insulator's gap far too narrow, or closes it. In our test rev-vdW-DF2 gave NiCl₂ 1.0 eV, where HSE06 gave 4.2."]}, "notes": ["This functional's exchange is a GGA's, which makes a magnetic insulator's gap far too narrow, or closes it. In our test rev-vdW-DF2 gave NiCl₂ 1.0 eV, where HSE06 gave 4.2."], "values": {"volume_Å3_per_atom": 13.84, "density_g_per_cm3": 3.72, "formation_energy_eV_per_atom": -2.551, "band_gap_eV": 1.78, "least_direct_gap_eV": 1.8, "magnetic_order": "antiferromagnetic", "net_spin_moment_μB_per_formula_unit": 0.0, "largest_atomic_spin_moment_μB": 1.58}, "structure": {"cell": {"a": 4.105}, "sites": [["K", "1a", 0, 0, 0], ["Ni", "1b", 0.5, 0.5, 0.5], ["F", "3c", 0, 0.5, 0.5]], "relaxed_in": "vdW-DF2", "starting_structure": "a measured one from the Crystallography Open Database", "before_relaxation": {"space_group": "Pm-3m", "cell": {"a": 4}, "sites": [["K", "1a", 0, 0, 0], ["Ni", "1b", 0.5, 0.5, 0.5], ["F", "3c", 0, 0.5, 0.5]]}}, "measured": ["Measured at an unlisted temperature: a = 4.000 Å (Wyckoff, The Structure of Crystals, second edition, 1931; COD 5910032). Cells that old were often given in kX units, and so may be 0.2% too short. The relaxed volume is 8.1% larger."], "notes_on_the_results": {"notes": ["Relaxed KNiF₃: space group Pm-3m, 5 atoms in the primitive cell, 13.84 Å³ per atom, 3.72 g/cm³", "Neighbours: K has 12 F at 2.90 Å [KF₁₂ cuboctahedron]. Ni has 6 F at 2.05 Å [NiF₆ octahedron]. F has 2 Ni at 2.05 Å (180° apart) and 4 K at 2.90 Å. The shortest K–Ni distance is 3.56 Å.", "Formation energy: −2.551 eV per atom, from bcc K (space group Im-3m), ferromagnetic fcc Ni (space group Fm-3m) and F₂ molecules.", "Magnetism: antiferromagnetic, with no net moment. Spins are opposed in all of the Ni–Ni pairs at 4.11 Å and in none at 5.81 Å. The spins form alternating (111) layers, 2.4 Å apart. The pairs that F bridges at over 140° are Ni–F–Ni at 4.11 Å (180°), all opposed. The moments within atomic spheres, whose radii are about 0.4 of each atom's shortest bond and so grow with it, are Ni ±1.58 μB.", "This is the lowest state found from five collinear starts. On the structure relaxed from parallel spins, rougher runs with fewer k-points give the states these energies in meV per Ni, by the share of Ni–Ni pairs that are opposed: this order (all at 4.12 Å), −163; 2/3 at 4.12 Å, −113; 1/3 at 4.12 Å, −59; parallel, 0. With each relaxed and with the full k-points, this state lies 163 meV per Ni below parallel spins. The list leaves out the state without moments, which lies at +537.", "Band gap (vdW-DF2): 1.78 eV, indirect. The least direct gap is 1.80 eV. That is in the zone of the magnetic cell, which is twice as large as the crystal's primitive cell and folds its bands."]}, "run_times": {"this_calculation": ["VASP, vdW-DF2 single point, 10 runs: from 10 s (5 atoms, 54 k-points, light settings) to 63 s (10 atoms, 5×5×5 k-mesh, spin-polarised) on 16 vCPUs, summing to 5.4 min.", "The learned potential PET-OMat, finite-difference Hessian to precondition DFT's relaxation, 2 runs: 8 s (10 atoms) and 11 s (5 atoms) on 4 vCPUs.", "VASP, vdW-DF2 relaxation, 2 runs (spin-polarised): 38 s (5 atoms, 5×5×5 k-mesh, 2 steps) and 2.3 min (10 atoms, 4×4×4 k-mesh, 3 steps) on 16 vCPUs.", "VASP, vdW-DF2 single point with band energies (10 atoms, 5×5×5 k-mesh, bands at 56 k-points, spin-polarised): 2.4 min on 16 vCPUs (AMD EPYC).", "Together these used 2.9 vCPU-hours."]}}